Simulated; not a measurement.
{"formula": "BaV10O15", "space_group": "Cmce", "property": "effective masses", "method": {"name": "r²SCAN+U without spin–orbit coupling or phonons, as the bare bands' conductivity masses, averaged over each edge's carriers at 300 K", "program": "The DFT code and BoltzTraP2 26.3.1"}, "notes": ["A carrier's mass is the harmonic mean over directions.", "The distance to the next band is the least at one k-point, among the states within 0.1 eV of the edge.", "The masses are averaged over magnetic domains.", "The moments are held in their order, which a real crystal may have lost at 300 K. Another order, even of nearly the same energy, can halve or double a heavy mass.", "Values are capped at 50 mₑ. A heavier mass is only rough, and the interpolation's noise can make it far too light.", "These masses can depend strongly on the U, and with the same U two codes differed by a quarter in one of our tests. Real carriers in such a crystal may hop as small polarons, which are left out.", "Coordinates of k are in the reciprocal axes of the conventional cell.", "The remaining notes are on the crystal's structure and ground state.", "In our tests on oxides, the gap in r²SCAN with a U missed measured ones by 0.5 eV on average, and was about as often too wide as too narrow.", "r²SCAN+U can choose the wrong magnetic order, or give one to a crystal that really has none."], "caution": "Some of these results are doubtful; see the notes after them.", "structure": {"cell": {"a": 11.58, "b": 10.173, "c": 9.549}, "sites": [["Ba", "4a", 0, 0, 0], ["V", "8f", 0, 0.1772, 0.3686], ["V", "16g", 0.1248, 0.0862, 0.6416], ["V", "16g", 0.2442, 0.166, 0.1187], ["O", "4b", 0.5, 0, 0], ["O", "8d", 0.26, 0, 0], ["O", "8e", 0.25, 0.3223, 0.25], ["O", "8f", 0, 0.1574, 0.7541], ["O", "16g", 0.123, 0.2381, 0.5032], ["O", "16g", 0.1257, 0.0865, 0.2578]], "relaxed_in": "r²SCAN+U (U = 1 eV on V)", "starting_structure": "a measured one from the Crystallography Open Database"}, "values": {"electron_mass_mₑ": 22, "electron_masses_by_direction_mₑ": {"along c": 12, "along a": 32, "along b": 41}, "electron_density_of_states_mass_mₑ": 11, "effective_density_of_conduction_states_at_300_K_per_cm3": 9.1e+20, "conduction_bottom_at": "Γ", "distance_to_the_next_conduction_band_of_its_spin_eV": 0.0, "hole_mass_mₑ": "over 50", "hole_masses_by_direction_mₑ": {"along c": 21, "along b": "over 50", "along a": "over 50"}, "hole_density_of_states_mass_mₑ": 24, "effective_density_of_valence_states_at_300_K_per_cm3": 3e+21, "valence_top_at": "near k = (0, 0, 0.31)", "distance_to_the_next_valence_band_of_its_spin_eV": 0.0}, "ground_state": {"method": "r²SCAN+U", "program": "dft", "energy_above_hull_meV_per_atom": 0, "magnetic_order": "antiferromagnetic", "kind_of_order_is_decided_in_this_method": false}, "notes_on_the_results": {"notes": ["Holes, whose edge lies at a point near k = (0, 0, 0.31): 21.4 mₑ along c, 120 along b and 370 along a, with a harmonic mean of 52. Their density-of-states mass, with all bands and valleys, is 24.2 mₑ. At the edge's own wavevector, the next band of its spin lies 0.04 eV lower. Among the states within 0.1 eV of the edge, that vertical distance falls to zero.", "HSE06 puts the valence top at zone-boundary point k = (0.5, 0.5, 0), so the holes' masses may differ from these.", "The gap of these bands, 0.87 eV, is well under HSE06's, 1.85, but HSE06 can overstate the gaps of such compounds, so either may be the nearer.", "The remaining notes are on the crystal's structure and ground state.", "The magnetic order is undecided, since the lowest states are too close to rank with confidence.", "In its magnetic order, a distortion strains the crystal by up to 0.3% and shifts atoms by up to 0.01 Å, which is averaged out in the structure that is given."], "on_the_method": {"known_error": "We have no test on magnets or on bands as narrow as its electrons' and holes', whose masses depend strongly on the functional and the U, and whose real carriers often hop as small polarons."}}, "run_times": {"this_property": ["r²SCAN+U single point with band energies, 6 runs (52 atoms, 72 k-points, spin-polarised): from 3.9 min (bands at 1 k-point) to 24 min (bands at 320 k-points) on 16 vCPUs (AMD EPYC), summing to 79 min.", "BoltzTraP2, band interpolation and Boltzmann transport (52 atoms, 36 bands, 171 irreducible k-points): 9 s on 4 vCPUs (AMD EPYC).", "Together these used 21 vCPU-hours."]}}